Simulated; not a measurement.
{"formula": "Mg6Ir", "space_group": "Cmcm", "property": "relaxed structure and formation energy", "method": {"name": "r²SCAN", "program": "dft", "known_error": "On alloys and other crystals with few anions or none in our tests, it missed measured formation enthalpies by 0.05 eV per atom and volumes by 1.5% on average. Its competing phases and elements may have used any of our builds. Put on one zero, their energies agreed within 0.13 meV per atom in nine of ten, but about one magnetic run in fifty ended in another state."}, "notes": ["A learned potential took the relaxation's first steps, and DFT finished it. No distortion of lower symmetry was looked for, except any that an order of spins or orbitals brings, so the crystal may be unstable against one.", "The values with spin–orbit coupling rest on a further run, with no atom moved. All the others leave it out.", "The hull is built from a list of measured and predicted phases of these elements, in the same method. Most of those were relaxed by a learned potential and then loosely by DFT, which in a few left the potential's cell as it was.", "In our tests the cohesive energies of 22 transition metals missed by 0.4 eV per atom on average, and a compound carries its elements' errors in proportion.", "The states at the Fermi level are averaged over about 0.1 eV.", "A label such as Mg1 counts that element's sites, in the structure's order.", "The formation energy is relative to hcp Mg and fcc Ir.", "Our list of phases has no other structure of this formula, so none was compared."], "values": {"formation_energy_eV_per_atom": -0.192, "energy_above_hull_meV_per_atom": 42, "cohesive_energy_eV_per_atom": 2.68, "band_gap_eV": 0.0, "states_at_fermi_level_per_eV_per_atom": 0.44, "unenhanced_sommerfeld_coefficient_mJ_per_K2_per_mol_of_atoms": 1.03, "density_g_per_cm3": 3.97, "volume_Å3_per_atom": 20.19, "magnetic_order": "none", "formation_energy_with_spin_orbit_eV_per_atom": -0.185, "band_gap_with_spin_orbit_eV": 0.0, "states_at_fermi_level_with_spin_orbit_per_eV_per_atom": 0.45, "dimensions_of_bonding": 3, "is_polar": false, "nearest_neighbours_Å": {"Mg–Ir": 2.68}, "neighbours": {"Mg1": "2 Ir at 2.71 Å and 9 Mg at 2.88 to 3.12 Å", "Mg2": "1 Ir at 2.68 Å and 12 Mg at 2.92 to 3.53 Å", "Mg3": "2 Ir at 2.82 and 2.96 Å and 11 Mg at 3.02 to 3.53 Å", "Ir": "10 Mg at 2.68 to 2.96 Å"}, "lowest_mixture_of_other_formulas": [{"formula": "Mg44Ir7", "space_group": "F-43m", "share_of_atoms": 0.95, "formation_energy_eV_per_atom": -0.228, "structure_is_from": "the Materials Project"}, {"formula": "Mg3Ir", "space_group": "P6_3cm", "share_of_atoms": 0.05, "formation_energy_eV_per_atom": -0.35, "structure_is_from": "the Materials Project"}], "energy_above_that_mixture_meV_per_atom": 42}, "structure": {"cell": {"a": 8.399, "b": 7.372, "c": 9.133}, "sites": [["Mg", "8e", 0.1717, 0, 0], ["Mg", "8f", 0, 0.3333, 0.0862], ["Mg", "8g", 0.1852, 0.7131, 0.25], ["Ir", "4c", 0, 0.0318, 0.25]], "relaxed_in": "r²SCAN", "before_relaxation": {"source": "a calculated one from the Alexandria database", "space_group": "Cmcm", "cell": {"a": 8.407, "b": 7.388, "c": 9.283}, "sites": [["Mg", "8e", 0.1722, 0, 0], ["Mg", "8f", 0, 0.3353, 0.087], ["Mg", "8g", 0.1871, 0.7149, 0.25], ["Ir", "4c", 0, 0.0331, 0.25]]}}, "notes_on_the_results": {"notes": ["The relaxed crystal is itself among the listed phases, one from Alexandria.", "No lower state came from starting with parallel or opposed spins."]}, "run_times": {"relaxation_and_ground_state": ["The learned potential PET-MAD, first guess at the structure, which DFT may not use (14 atoms): 15 s on 4 vCPUs (AMD EPYC).", "r²SCAN single point, 3 runs (14 atoms): from 12 s (144 k-points, light settings) to 15 s (32 k-points, spin-polarised) on 4 vCPUs (AMD EPYC), summing to 40 s.", "r²SCAN single point, 8 runs: from 7 s (14 atoms, 360 k-points) to 18 s (28 atoms, 64 k-points, spin-polarised, light settings) on 16 vCPUs (AMD EPYC), summing to 1.7 min.", "r²SCAN relaxation, 2 runs (14 atoms, 4 steps): 11 s (144 k-points) and 20 s (360 k-points) on 16 vCPUs (AMD EPYC).", "r²SCAN single point with band energies (14 atoms, 192 k-points, bands at 140 k-points): 16 s on 16 vCPUs (AMD EPYC).", "r²SCAN single point with density of states (14 atoms, 64 k-points, 512-point k-mesh for the density of states): 10 s on 16 vCPUs (AMD EPYC).", "r²SCAN+SOC single point with density of states (14 atoms, 64 k-points, 512-point k-mesh for the density of states): 27 s on 16 vCPUs (AMD EPYC).", "Together these used 53 vCPU-minutes."]}}